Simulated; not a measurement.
{"subject": "Segregation of As in place of Si to the coincidence interface of Si-terminated CoSi2(111) with bcc Ta(110)", "series": ["Guests in place of Si at the coincidence interface of Si-terminated CoSi2(111) with bcc Ta(110), in which the guest changes", "As in place of Si at the interfaces of CoSi2 (fluorite), in which the other material or the faces that meet changes"], "method": "Plane-wave PAW r²SCAN, at a cutoff of 510 eV, with no spin–orbit coupling, zero-point energy or entropy. The periodic cell has 184 sites and one guest for every 1.22 nm² of the interface, 9.9 Å from its images. Its size is fixed, and its second interface, whose atoms are held, is 12.5 Å away across the CoSi2. The learned potential PET-MAD proposed forms at the interface from 65 starts. r²SCAN relaxed 7 of those forms, mostly the likeliest to be lowest. The perfect crystal, in a cell of 96 sites, was searched likewise. Throughout, the perfect crystal included, the guest replaces one Si atom. It may prefer another sort of site, which isn't compared here. A guest beside a vacancy wasn't tried, and a large one may lie lower there. Nor was it tried on the sites of the Ta or inside that, where it may lie lower. Relaxations ran to 0.015 eV/Å, looser than the program's default, on 4 k-points with a Gaussian smearing of 0.25 eV. Each energy is a single point on 23 k-points, at a smearing of 0.15 eV, with a search for lower electronic states, extrapolated to no smearing. In those the program solves a few k-points and interpolates to the rest, which isn't its default, and the search's trials take a coarser mesh. The other cells' meshes are about as dense. The other methods are such single points on r²SCAN's lowest structures, scaled to their own volume of CoSi2: PBEsol (390 eV, lengths × 0.9993) and RPBE (390 eV, lengths × 1.0144). Neighbours are an element's atoms up to 1.25 times as far as its nearest. A segregation energy is a form's energy less that of the guest's lowest form in the perfect crystal, so a negative one means that the interface binds it. Whether the guest would dissolve or precipitate isn't tested.", "known_errors": "In our tests on 6 cases at interfaces, twice the area moved the lowest segregation energy by 0.04 eV on average (8% of the mean size, and at most 0.11 eV), and the change in the work of separation by 0.07 eV on average (8% of the mean size, and at most 0.18 eV). Harder searches on other potentials found a form over 0.05 eV lower, in the bulk or at the interface, in none of 20 random cases, and on the faces in 4 of 20. None of those tests had a compound wire or SiO2. ", "lab_check": "Too few measurements could be compared to pass or fail our segregation energies at interfaces. Against the only one, a loosely measured enthalpy at Al's interface with Al₂O₃, r²SCAN bound the guest too weakly, by 57% of the measured size.", "clean_interface": {"method": "r²SCAN", "surface_cells_of_wire_and_partner": [5, 8], "angle_between_their_shortest_lattice_vectors_deg": 24.7, "wire_strain_percent": 0, "partner_principal_strains_percent": [0.5, -1.5], "wire_thickness_A": 12.5, "partner_thickness_A": 9.2, "wire_atoms_in_a_full_layer": 30, "wire_atoms_added_at_the_interface": 0, "wires_outer_layers": [{"atoms": 30, "spacing_from_the_partners_first_layer_A": 2.74}], "pairs_across_the_interface": {"Co-Ta": {"shortest_A": 2.75, "within_3.55_A": {"pairs_per_nm2": 21.3, "mean_A": 3.1}}, "Si-Ta": {"shortest_A": 2.46, "within_3.37_A": {"pairs_per_nm2": 26.2, "mean_A": 2.78}}}, "a_layer_of_the_wire": "It has 3 planes, over which its values are means. The outermost plane is 2.08 Å from the partner's first layer.", "work_of_separation_J_m2": 3.91, "work_of_parting_one_layer_within_the_wire_J_m2": 3.05, "found_by": "learned potentials' searches over translations and the number of the wire's formula units, with the lowest forms relaxed in r²SCAN. The orientation and termination were chosen, and the interface was kept sharp."}, "in_the_perfect_crystal": [{"form": "in place of Si", "r²SCAN": {"site_without_the_guest": {"neighbours": "4 Co at a mean 2.30 Å and 6 Si at a mean 2.66 Å", "Voronoi_volume_A3": 13.5}, "guest_to_neighbours_A": {"Co": [2.3, 2.3, 2.3, 2.31], "Si": [2.71, 2.71, 2.72, 2.72, 2.72, 2.72]}, "guest_Voronoi_volume_A3": 14.0, "largest_move_of_the_host_A": 0.06, "guest_Bader_charge_e": -0.2}}], "at_the_interface": [{"form": "in place of Si, 1.0 Å from the plane", "such_places_per_nm2": 1.63, "r²SCAN": {"site_without_the_guest": {"neighbours": "3 Co at a mean 2.30 Å, 4 Ta at a mean 2.81 Å and 3 Si at a mean 2.65 Å", "Voronoi_volume_A3": 13.5}, "guest_to_neighbours_A": {"Co": [2.25, 2.37, 2.39], "Ta": [2.51, 2.63, 2.93, 3.03], "Si": [2.69, 2.75, 2.9, 3.31]}, "guest_Voronoi_volume_A3": 14.0, "largest_move_of_the_host_A": 0.08, "guest_Bader_charge_e": -0.73, "segregation_energy_eV": -0.34}}, {"form": "in place of Si, 1.1 Å from the plane", "such_places_per_nm2": 1.63, "r²SCAN": {"site_without_the_guest": {"neighbours": "3 Co at a mean 2.25 Å, 2 Ta at a mean 2.65 Å and 3 Si at a mean 2.60 Å", "Voronoi_volume_A3": 13.6}, "guest_to_neighbours_A": {"Co": [2.19, 2.3, 2.33], "Ta": [2.44, 2.82], "Si": [2.58, 2.63, 2.86, 3.21]}, "guest_Voronoi_volume_A3": 14.2, "largest_move_of_the_host_A": 0.07, "guest_Bader_charge_e": -0.61, "segregation_energy_eV": -0.32}}, {"form": "in place of Si, 1.1 Å from the plane (the roomiest site)", "such_places_per_nm2": 1.63, "r²SCAN": {"site_without_the_guest": {"neighbours": "3 Co at a mean 2.27 Å, 3 Si at a mean 2.60 Å and 2 Ta at a mean 2.66 Å", "Voronoi_volume_A3": 13.8}, "guest_to_neighbours_A": {"Co": [2.22, 2.33, 2.34], "Ta": [2.45, 2.86], "Si": [2.52, 2.61, 2.91]}, "guest_Voronoi_volume_A3": 14.4, "largest_move_of_the_host_A": 0.08, "guest_Bader_charge_e": -0.59, "segregation_energy_eV": -0.28}}, {"form": "in place of Si, 1.0 Å from the plane", "such_places_per_nm2": 1.63, "r²SCAN": {"site_without_the_guest": {"neighbours": "3 Co at a mean 2.27 Å, 3 Si at a mean 2.59 Å and 3 Ta at a mean 2.68 Å", "Voronoi_volume_A3": 13.1}, "guest_to_neighbours_A": {"Co": [2.26, 2.27, 2.36], "Ta": [2.56, 2.63, 2.82], "Si": [2.66, 2.73, 2.75]}, "guest_Voronoi_volume_A3": 13.9, "largest_move_of_the_host_A": 0.08, "guest_Bader_charge_e": -0.74, "segregation_energy_eV": -0.25}}, {"form": "in place of Si, 1.0 Å from the plane", "such_places_per_nm2": 1.63, "r²SCAN": {"site_without_the_guest": {"neighbours": "3 Co at a mean 2.27 Å, 3 Si at a mean 2.55 Å and 3 Ta at a mean 2.67 Å", "Voronoi_volume_A3": 12.9}, "guest_to_neighbours_A": {"Co": [2.25, 2.28, 2.35], "Ta": [2.55, 2.63, 2.85], "Si": [2.64, 2.72, 2.73]}, "guest_Voronoi_volume_A3": 13.9, "largest_move_of_the_host_A": 0.24, "guest_Bader_charge_e": -0.74, "segregation_energy_eV": -0.14}}, {"form": "in place of Si, 2.4 Å from the plane", "such_places_per_nm2": 1.63, "r²SCAN": {"site_without_the_guest": {"neighbours": "4 Co at a mean 2.33 Å and 6 Si at a mean 2.65 Å", "Voronoi_volume_A3": 13.4}, "guest_to_neighbours_A": {"Co": [2.28, 2.33, 2.33, 2.41], "Si": [2.56, 2.67, 2.68, 2.72, 2.76, 2.93]}, "guest_Voronoi_volume_A3": 14.0, "largest_move_of_the_host_A": 0.09, "guest_Bader_charge_e": -0.22, "segregation_energy_eV": 0.22}}, {"form": "in place of Si, 2.4 Å from the plane (the tightest site)", "such_places_per_nm2": 1.63, "r²SCAN": {"site_without_the_guest": {"neighbours": "4 Co at a mean 2.26 Å and 5 Si at a mean 2.55 Å", "Voronoi_volume_A3": 12.5}, "guest_to_neighbours_A": {"Co": [2.27, 2.27, 2.33, 2.35], "Si": [2.58, 2.63, 2.65, 2.66, 2.67, 3.0]}, "guest_Voronoi_volume_A3": 13.5, "largest_move_of_the_host_A": 0.17, "guest_Bader_charge_e": -0.25, "segregation_energy_eV": 0.29}}], "lowest_form": {"segregation_energy_eV": {"r²SCAN": -0.34, "PBEsol": -0.33, "RPBE": -0.31}, "agreement": "The methods agree on the sign. In r²SCAN, PBEsol and RPBE the interface binds the guest. They span 0.03 eV, or 9% of the largest."}, "cohesion": {"method": "The cell is parted between its two materials by 13 Å of vacuum, with a dipole correction, and relaxed. The change in the work of separation is the guest's energy on the faces less that in its lowest form at the interface (Rice and Wang's measure), so a positive one strengthens it and a negative one embrittles it. This is ideal brittle parting, with no plasticity, and it matters only as far as the guest gathers there. r²SCAN relaxed 2 of the potential's forms on the faces. The two materials stay joined at the cell's second interface.", "lab_check": "This sort missed its lab check, of the sign of a guest's effect on adhesion. With the guest in the lowest form that counted on either face, r²SCAN (in some cases r²SCAN+rVV10) had the right sign in 12 of 13 cases where it lowers a measured adhesion, and in 6 of 11 where it raises one (3 of 11 before we found values on oxides' faces unsound, and stopped counting them). With the guest kept on the wire's face those were 9 of 13 and 9 of 11. Most of the measurements are loose, and a bare face can be far more reactive than a real one.", "with_the_guest_on_the_face_of_the_wire": {"form": "in place of Si, 0.2 Å beyond the outermost plane of the face of CoSi2", "r²SCAN": {"site_without_the_guest": {"neighbours": "3 Co at a mean 2.27 Å and 3 Si at a mean 2.60 Å"}, "guest_to_neighbours_A": {"Co": [2.33, 2.33, 2.34], "Si": [2.72, 2.76, 2.77]}, "largest_move_of_the_host_A": 0.03, "guest_Bader_charge_e": -0.15, "change_in_work_function_eV": -0.05, "segregation_energy_eV": -1.51}, "change_in_work_of_separation_eV_per_guest": {"r²SCAN": -1.17, "PBEsol": -1.06, "RPBE": -1.13}, "at_this_coverage": {"r²SCAN": {"J_m2": -0.15, "percent_of_the_clean_work": -3.9}}, "agreement": "The methods agree on the sign. In r²SCAN, PBEsol and RPBE it lowers the work of this parting, which isn't the easiest. They span 0.11 eV, or 9% of the largest."}, "with_the_guest_on_the_face_of_the_other_material": {"form": "1.8 Å beyond the outermost plane of the face of Ta, with one Si site left empty on the other face", "r²SCAN": {"site_without_the_guest": {"neighbours": "3 Co at a mean 2.27 Å and 3 Si at a mean 2.60 Å"}, "guest_to_neighbours_A": {"Ta": [2.52, 2.52, 2.9, 2.91]}, "largest_move_of_the_host_A": 0.15, "guest_Bader_charge_e": -1.0, "change_in_work_function_eV": 0.07, "segregation_energy_eV": -1.62}, "change_in_work_of_separation_eV_per_guest": {"r²SCAN": -1.28, "PBEsol": -0.84, "RPBE": -1.4}, "at_this_coverage": {"r²SCAN": {"J_m2": -0.17, "percent_of_the_clean_work": -4.3}}, "agreement": "The methods agree on the sign. In r²SCAN, PBEsol and RPBE it lowers the work of separation of the interface. They span 0.56 eV, or 40% of the largest."}, "notes_on_the_results": {"doubts": ["The clean CoSi2 parts more easily within itself, so this isn't where the joint would break, and its own atoms may also gain by staying on the other face."]}}, "structure": {"about": "The lowest form at the interface, relaxed in r²SCAN, in Å, from the guest outwards. The interface is normal to z.", "cell": [[-7.517, 6.51, 0.0], [-11.276, -6.51, 0.0], [-0.964, 0.366, 21.66]], "atoms": "As 0.00 0.00 0.00; Co 1.56 0.98 -1.29; Co -0.22 -2.28 -0.60; Co -2.10 1.01 -0.54; Ta -1.45 -0.76 1.91; Ta 1.58 0.97 1.86; Si -0.34 2.18 -1.55; Si 1.73 -1.27 -1.72; Si -2.04 -1.18 -1.70; Ta 1.20 -1.89 1.89; Ta -1.09 2.09 1.91; Si 3.29 0.10 -0.28; Si 1.73 2.88 -0.25; Si -1.99 0.94 -3.04; Si 1.79 -3.37 -0.12; Si -0.09 -2.30 -3.09; Si -2.09 3.31 -0.10; Si -3.90 -0.37 -0.26; Si -2.36 -3.15 -0.28; Si 1.92 0.90 -3.42; Co 3.58 -2.15 -0.70; Co -0.06 1.98 -3.74; Ta 0.05 0.11 4.25; Co -0.10 4.23 -0.62; Ta -1.55 -3.61 2.00; Ta -3.97 0.58 2.02; Si 3.63 2.10 -1.65; Co -1.88 -1.19 -3.94; Co 1.80 -1.27 -3.98; Ta 4.09 -0.36 2.00; Ta 1.66 3.83 2.02; Si -0.14 -4.40 -1.54; Si -3.90 2.08 -1.52; Si -0.05 -0.15 -4.76; Co -4.09 -2.26 -1.29; Ta -4.08 -2.29 1.82; Ta -0.18 -2.74 4.28; Ta 2.63 -1.13 4.27; Ta -2.52 1.33 4.30; Si -0.08 4.22 -3.03; Ta 0.27 2.95 4.29; Ta 4.21 2.51 1.86; Ta 3.77 -3.15 1.92; Si 3.67 -2.28 -3.08; Ta -2.78 -1.52 4.26; Ta -0.91 4.95 1.91; Ta 2.87 1.74 4.26; Co 5.41 0.97 -0.57; Co 3.52 4.26 -0.52; Si -3.72 -2.36 -3.42; Co -3.84 2.03 -3.79; Co 3.75 2.07 -3.92; Co -2.07 -5.39 -0.70; Si 1.74 5.35 -1.53; Si 5.50 -1.15 -1.54; Co -5.74 0.97 -0.62; Si -1.94 3.12 -4.57; Si 1.80 3.14 -4.61; Co -0.06 -4.47 -3.80; Si -3.84 -0.12 -4.61; Si 3.74 -0.17 -4.71; Si 1.81 -3.43 -4.67; Si -1.90 -3.43 -4.71; Si -3.97 -4.51 -1.68; Si -5.99 -1.12 -1.49; Si 3.64 4.21 -3.03; Si -0.07 2.03 -6.08; Ta -2.31 4.16 4.29; Si 5.54 0.95 -3.08; Si 5.61 3.24 -0.11; Si -5.72 0.96 -3.02; Si -1.91 -1.26 -6.22; Si -1.98 -5.53 -3.07; Si 1.82 -1.24 -6.26; Ta -1.35 -0.70 6.59; Co 1.80 5.30 -3.80; Ta 1.44 0.91 6.57; Ta -3.02 -4.38 4.25; Co 5.58 -1.22 -3.81; Ta -5.37 -0.31 4.28; Co -5.70 -1.28 -3.71; Ta -1.87 -6.41 1.91; Ta 5.46 0.53 4.27; Ta 1.23 -1.93 6.58; Ta 3.12 4.58 4.29; Ta -6.54 1.69 1.91; Ta -1.13 2.14 6.63; Ta -6.71 -1.19 1.88; Co -0.07 -0.10 -7.11; Co -3.84 -4.53 -3.97; Ta -5.13 2.53 4.28; Ta 6.83 1.40 1.86; Ta 0.51 5.79 4.28; Si 7.43 -0.11 -0.12; Si -3.85 2.05 -6.10; Si 3.72 2.00 -6.20; Si -0.04 -4.46 -6.14; Ta -1.60 -3.55 6.58; Ta -5.59 -3.15 4.23; Ta -3.95 0.51 6.61; Ta 4.05 -0.30 6.58; Si -7.73 0.07 -0.10; Si -2.04 0.98 -7.39; Co 1.77 3.07 -6.90; Co -1.92 3.15 -6.85; Ta 1.69 3.76 6.60; Co -3.87 -0.19 -6.90; Co 3.72 -0.16 -7.02; Si 5.58 3.10 -4.75; Co 1.82 -3.41 -7.00; Co -1.92 -3.42 -7.02; Si 1.88 0.93 -7.78; Si -0.04 -2.34 -7.79; Ta -4.20 -2.34 6.57; Ta 4.29 2.55 6.58; Ta -3.70 3.36 6.60; Si 1.79 5.31 -6.11; Ta -0.90 4.97 6.59; Si 5.60 -1.20 -6.14; Si -5.70 -1.23 -6.06; Si -3.82 -4.50 -6.25; Si 7.44 -0.17 -4.68; Si -0.03 4.19 -7.73; Si -7.57 -0.13 -4.56; Si 3.74 -2.35 -7.74; Si -3.76 -2.33 -7.78; Ta -0.01 0.17 8.97; Ta -7.95 0.91 4.29; Si 3.60 4.24 -7.39; Si 0.23 -0.25 -9.32; Ta -0.18 -2.71 8.94; Ta -2.75 -1.59 8.84; Ta 2.67 -1.12 8.94; Ta 2.89 1.66 8.84; Ta -6.54 1.71 6.59; Ta 0.35 2.99 9.00; Ta -2.65 1.27 9.03; Ta -6.77 -1.12 6.63; Co 5.57 3.16 -7.10; Ta 6.87 1.33 6.57; Si -5.66 0.93 -7.73; Si 5.60 0.92 -7.79; Co -1.67 0.88 -9.52; Si -1.90 -5.61 -7.74; Si -1.79 3.13 -9.13; Si 1.88 3.03 -9.16; Si -3.76 -0.23 -9.16; Si 3.78 -0.21 -9.29; Si 1.90 -3.49 -9.27; Si -1.86 -3.47 -9.29; Ta -2.27 4.10 8.99; Co -7.55 -0.10 -6.84; Co 7.46 -0.16 -7.00; Ta -2.97 -4.37 8.94; Ta -5.29 -0.26 9.00; Co -0.02 -2.35 -10.19; Ta 5.46 0.54 8.94; Co 1.99 0.86 -10.29; Ta 2.99 4.53 9.03; Ta -5.17 2.60 8.86; Ta 0.47 5.86 8.86; Si -1.85 -1.01 -10.56; Si -0.10 1.89 -10.70; Si 1.98 -1.44 -10.71; Ta -5.65 -3.08 8.97; Co 0.10 4.16 -10.24; Co 3.83 -2.50 -10.11; Co 3.97 4.14 -9.52; Co -3.64 -2.39 -10.29; Si -3.40 1.77 -10.52; Si 5.87 3.00 -9.32; Si 3.79 2.24 -10.56; Ta -9.34 0.11 6.60; Si -0.03 -4.52 -10.68; Co -5.53 0.91 -10.24; Co 5.62 0.90 -10.19; Co -1.80 -5.75 -10.11; Si -7.43 -0.13 -9.13; Si 2.24 5.03 -10.52; Si 7.54 -0.23 -9.27; Ta -7.91 0.85 8.99; Si 5.61 -1.27 -10.68; Si -5.73 -1.37 -10.70; Si -3.66 -4.70 -10.71"}, "run_times": ["relaxations with the learned potential PET-MAD, which propose the guest's sites, 3 runs (96 to 184 atoms): 84 to 474 s each on 16 vCPUs (AMD EPYC).", "r²SCAN relaxation, 2 runs (96 atoms): 70 to 98 s each on 8 vCPUs (AMD EPYC).", "r²SCAN single point, with a search for lower electronic states, in the DFT code, 2 runs (96 atoms): 477 to 1,445 s each on 8 vCPUs (AMD EPYC, Intel Xeon).", "PBEsol stresses of the perfect crystal, for its lattice, in the DFT code (3 atoms): 6 s on 16 vCPUs (AMD EPYC).", "PBEsol single point, with a search for lower electronic states, in the DFT code, 2 runs (96 atoms): 176 to 616 s each on 8 vCPUs (AMD EPYC, Intel Xeon).", "RPBE stresses of the perfect crystal, for its lattice, in the DFT code (3 atoms): 6 s on 16 vCPUs (AMD EPYC).", "RPBE single point, with a search for lower electronic states, in the DFT code, 2 runs (96 atoms): 163 to 253 s each on 8 vCPUs (AMD EPYC).", "r²SCAN relaxation, 9 runs (184 atoms): 395 to 916 s each on 16 vCPUs (AMD EPYC, Intel Xeon).", "r²SCAN single point, with a search for lower electronic states, in the DFT code, 8 runs (184 atoms): 1,678 to 7,109 s each on 16 vCPUs (AMD EPYC, Intel Xeon).", "PBEsol single point, with a search for lower electronic states, in the DFT code, 3 runs (184 atoms): 32 to 42 s each on one H100.", "PBEsol single point, with a search for lower electronic states, in the DFT code, 2 runs (184 atoms): 32 to 48 s each on one H200.", "RPBE single point, with a search for lower electronic states, in the DFT code, 3 runs (184 atoms): 35 to 46 s each on one H100.", "RPBE single point, with a search for lower electronic states, in the DFT code, 2 runs (184 atoms): 38 to 48 s each on one H200.", "r²SCAN relaxation (184 atoms): 28 s on one H200.", "r²SCAN relaxation, 3 runs (184 atoms): 17 to 20 s each on one H100.", "r²SCAN single point, with a search for lower electronic states, in the DFT code (184 atoms): 106 s on one H200.", "r²SCAN single point, with a search for lower electronic states, in the DFT code, 2 runs (184 atoms): 115 to 146 s each on one H100."]}